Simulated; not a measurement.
{"title": "The residual resistivity of amorphous Mo80C20", "composition, at.%": {"Mo": 80.0, "C": 20.0}, "series": ["The residual resistivity of amorphous Mo–C"], "method": "The Kubo–Greenwood formula, summed by our own script on the levels and velocities of plane-wave PAW DFT in VASP 6.6.1, in r²SCAN, PBEsol and LDA, all on structures that PBEsol relaxed at 520 eV on 2×2×2 k-points. Each method has one self-consistent run on each cell, on 8 other inequivalent k-points, at 400 eV, with a Gaussian smearing of 0.1 eV and the PBE PAW datasets C and Mo. The runs have no spin, and no moments were tried. A periodic cell conducts perfectly by itself, so each one's conductivity, as a mean over directions, was summed with an added scattering rate η of 0.1 to 0.5 eV (a Lorentzian's half width), and fitted to 1/(ρ + aη) + cη. The result is the cells' mean ρ, and the extrapolation is our own. The atoms are at rest, so it leaves out phonons, as well as grain boundaries, surfaces, spin–orbit coupling and localisation beyond the cell.", "structures found by": "Three glasses of 140 atoms in a cube were quenched on the learned potential PET-MAD-XS, which has no spin, with every mass set to 40 u. Each random packing was held at 4200 K for 4 ps, cooled to 1260 K at a fixed volume, in 20 ps, and then further at zero pressure. The learned potential PET-MAD relaxed its atoms, and PBEsol then relaxed those and its volume. That is a far faster quench than any real one, and a deposited film may be less dense, differently ordered, partly crystalline or of several phases.", "our tests": "We haven't tested the size of the glass's cell, or the speed of its quench.", "lab check": "This method missed its lab check on glasses. r²SCAN (or PBEsol, for one with moments) was off by a factor of 1.5 on average, where our limit for passing is 1.35, against the measured resistivities of 14 amorphous alloys of transition metals with Si, Al or N. It was too low for 12 of them, and sevenfold too low for the richest in Si. It also put two of Ti with Si in the wrong order, among three pairs that differ only in composition. All were of two elements, only one had N, and none had Cu, Ru, Rh, Ir, B, C, O or two transition metals.", "results": {"r²SCAN": {"the residual resistivity, in µΩ·cm": 122, "the same from each cell alone, µΩ·cm": [120, 120, 127], "the same from η of 0.2 to 0.6 eV, µΩ·cm": 122, "states at the Fermi level, per eV and atom": 0.63}, "PBEsol": {"the residual resistivity, in µΩ·cm": 118, "the same from each cell alone, µΩ·cm": [115, 116, 122], "the same from η of 0.2 to 0.6 eV, µΩ·cm": 117, "states at the Fermi level, per eV and atom": 0.69}, "LDA": {"the residual resistivity, in µΩ·cm": 116, "the same from each cell alone, µΩ·cm": [114, 115, 121], "the same from η of 0.2 to 0.6 eV, µΩ·cm": 116, "states at the Fermi level, per eV and atom": 0.69}}, "the methods' range, as % of their mean": 5, "each element's rough share of the states at the Fermi level within the atoms' spheres, in r²SCAN, %": {"Mo": 98, "C": 2}, "the relaxed cells, in PBEsol": {"density, g/cm³": 9.63, "shortest and typical distance from an atom of the first element to the nearest of the second, Å": {"C–C": [2.68, 3.12], "C–Mo": [1.99, 2.07], "Mo–Mo": [2.39, 2.58]}}, "the first cell": {"vectors, Å": [[12.416, 0.0, 0.0], [0.0, 12.416, 0.0], [0.0, 0.0, 12.416]], "atoms, Å": [["C", 11.37, 8.42, 4.33], ["C", 4.46, 0.29, 9.79], ["C", 12.11, 3.08, 7.8], ["C", 1.06, 3.29, 5.12], ["C", 10.73, 10.88, 12.2], ["C", 8.99, 7.15, 3.16], ["C", 3.82, 1.22, 1.13], ["C", 2.52, 4.75, 2.1], ["C", 0.53, 9.74, 10.46], ["C", 2.96, 10.52, 5.76], ["C", 8.68, 12.27, 9.24], ["C", 8.64, 0.12, 1.35], ["C", 4.7, 8.21, 6.52], ["C", 10.63, 7.46, 9.68], ["C", 11.65, 1.23, 10.97], ["C", 1.03, 3.05, 0.08], ["C", 6.11, 3.52, 8.97], ["C", 1.57, 6.85, 11.52], ["C", 6.48, 9.01, 0.46], ["C", 10.3, 3.24, 5.44], ["C", 10.23, 7.14, 0.31], ["C", 4.14, 0.87, 4.89], ["C", 1.46, 0.41, 7.83], ["C", 12.14, 10.39, 7.42], ["C", 2.63, 5.17, 8.22], ["C", 7.16, 4.98, 6.03], ["C", 11.83, 12.4, 4.32], ["C", 6.59, 11.79, 6.81], ["Mo", 9.17, 8.96, 9.05], ["Mo", 7.26, 6.73, 10.51], ["Mo", 6.28, 4.32, 2.16], ["Mo", 12.03, 3.42, 11.09], ["Mo", 4.28, 10.66, 9.47], ["Mo", 11.04, 8.83, 11.46], ["Mo", 11.83, 2.87, 1.56], ["Mo", 8.77, 1.95, 4.8], ["Mo", 6.33, 8.36, 8.01], ["Mo", 1.39, 2.26, 6.84], ["Mo", 3.52, 0.29, 11.64], ["Mo", 2.16, 8.45, 10.15], ["Mo", 10.53, 8.13, 2.12], ["Mo", 6.15, 8.06, 5.05], ["Mo", 5.21, 4.87, 10.59], ["Mo", 8.29, 0.52, 7.16], ["Mo", 12.36, 6.3, 10.31], ["Mo", 9.75, 5.99, 11.09], ["Mo", 4.95, 11.86, 1.44], ["Mo", 0.82, 8.84, 3.31], ["Mo", 4.75, 7.71, 10.08], ["Mo", 3.11, 9.09, 7.66], ["Mo", 2.77, 3.22, 11.19], ["Mo", 5.09, 10.41, 6.47], ["Mo", 10.09, 0.75, 2.9], ["Mo", 0.59, 7.92, 0.59], ["Mo", 6.24, 0.53, 5.1], ["Mo", 8.91, 6.36, 8.73], ["Mo", 10.48, 1.96, 7.1], ["Mo", 0.16, 0.57, 2.37], ["Mo", 2.71, 1.37, 9.25], ["Mo", 8.25, 11.61, 3.5], ["Mo", 7.33, 1.54, 9.23], ["Mo", 7.11, 11.0, 8.73], ["Mo", 11.81, 2.06, 4.61], ["Mo", 6.78, 2.94, 6.98], ["Mo", 5.13, 6.64, 2.97], ["Mo", 8.55, 8.39, 12.33], ["Mo", 3.95, 11.5, 3.95], ["Mo", 5.24, 2.47, 0.42], ["Mo", 5.24, 2.18, 10.39], ["Mo", 12.39, 10.65, 1.13], ["Mo", 7.15, 10.97, 0.87], ["Mo", 10.2, 6.69, 4.89], ["Mo", 10.48, 0.59, 0.23], ["Mo", 0.96, 0.99, 12.02], ["Mo", 9.01, 11.03, 10.92], ["Mo", 3.35, 7.41, 0.15], ["Mo", 3.04, 0.01, 6.52], ["Mo", 10.63, 4.06, 8.91], ["Mo", 10.39, 4.31, 3.65], ["Mo", 0.5, 6.97, 5.41], ["Mo", 3.83, 4.23, 3.63], ["Mo", 6.13, 12.07, 11.07], ["Mo", 4.04, 3.59, 8.28], ["Mo", 4.16, 6.54, 7.84], ["Mo", 3.2, 6.82, 5.29], ["Mo", 4.32, 2.6, 5.9], ["Mo", 2.53, 6.78, 2.64], ["Mo", 7.12, 4.32, 12.21], ["Mo", 7.49, 8.37, 2.34], ["Mo", 8.65, 5.94, 1.43], ["Mo", 1.3, 6.81, 7.82], ["Mo", 0.01, 12.19, 6.39], ["Mo", 5.2, 0.61, 7.87], ["Mo", 6.75, 9.36, 10.72], ["Mo", 3.53, 9.03, 4.4], ["Mo", 1.13, 3.99, 8.97], ["Mo", 8.06, 3.93, 9.85], ["Mo", 7.65, 5.84, 4.09], ["Mo", 9.95, 11.91, 5.5], ["Mo", 11.12, 6.61, 7.63], ["Mo", 6.27, 10.35, 3.94], ["Mo", 12.03, 8.85, 8.82], ["Mo", 7.83, 1.37, 12.15], ["Mo", 11.84, 11.5, 10.64], ["Mo", 2.62, 9.69, 1.74], ["Mo", 9.63, 10.55, 1.45], ["Mo", 1.11, 9.4, 6.2], ["Mo", 5.0, 9.07, 2.07], ["Mo", 11.18, 5.35, 0.97], ["Mo", 1.29, 11.01, 8.75], ["Mo", 10.7, 9.16, 6.36], ["Mo", 10.35, 11.33, 8.26], ["Mo", 9.68, 3.46, 11.98], ["Mo", 8.29, 7.38, 6.52], ["Mo", 6.03, 6.95, 0.3], ["Mo", 2.2, 1.68, 4.23], ["Mo", 12.17, 6.42, 3.03], ["Mo", 11.94, 4.41, 6.17], ["Mo", 4.1, 4.97, 0.72], ["Mo", 6.47, 5.43, 8.04], ["Mo", 5.18, 5.21, 5.65], ["Mo", 8.0, 10.13, 6.41], ["Mo", 12.33, 1.31, 8.99], ["Mo", 1.37, 11.2, 4.17], ["Mo", 2.4, 12.29, 1.83], ["Mo", 0.94, 4.28, 3.39], ["Mo", 9.09, 4.6, 6.46], ["Mo", 4.54, 9.8, 11.95], ["Mo", 2.38, 2.7, 1.57], ["Mo", 7.13, 1.31, 2.4], ["Mo", 9.06, 9.09, 4.28], ["Mo", 6.69, 3.35, 4.41], ["Mo", 1.33, 5.14, 0.41], ["Mo", 2.36, 4.69, 6.16], ["Mo", 8.81, 3.29, 2.08], ["Mo", 2.77, 5.69, 10.28], ["Mo", 9.79, 1.44, 10.02], ["Mo", 11.23, 10.51, 3.67], ["Mo", 1.91, 10.7, 11.72], ["Mo", 4.64, 1.75, 3.03]]}, "run_times": ["melting and quenching, on the learned potential PET-MAD-XS, 3 runs (140 atoms): 835 to 1,566 s each on 4 vCPUs (AMD EPYC, Intel Xeon).", "relaxations with the learned potential PET-MAD, and not DFT, 3 runs (140 atoms): 17 to 36 s each on 4 vCPUs (AMD EPYC, Intel Xeon).", "PBEsol relaxation, in VASP, 3 runs (140 atoms): 1,355 to 1,858 s each on 32 vCPUs (AMD EPYC, Intel Xeon).", "r²SCAN single point with optical matrix elements, in VASP, 3 runs (140 atoms): 1,296 to 1,924 s each on 32 vCPUs (AMD EPYC).", "PBEsol single point with optical matrix elements, in VASP, 3 runs (140 atoms): 512 to 862 s each on 32 vCPUs (AMD EPYC, Intel Xeon).", "LDA single point with optical matrix elements, in VASP, 3 runs (140 atoms): 581 to 911 s each on 32 vCPUs (AMD EPYC, Intel Xeon)."]}